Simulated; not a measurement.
{"formula": "Sc6IrGa3", "space_group": "P2_1/m", "property": "Bader charges", "method": {"name": "r²SCAN, with Bader's analysis of the density", "program": "our DFT code", "known_error": "In our tests on over 100 crystals, our DFT code's and VASP's mean charges of an element differed by 0.01 e in the median, and by about 0.3 e at most, in perchlorates, where our DFT code's match a calculation with all the electrons."}, "notes": ["Sites are numbered by element in the order of the structure's list, and are given only where an element's atoms differ by 0.05 e or more.", "A Bader charge is not an oxidation state: in a salt it's usually smaller, and in an alloy it also counts how the atoms share the space.", "Our own script averages the atoms' charges, and gives any maximum of the density on a bond between two like atoms of a non-metal or metalloid to those atoms.", "Electrons between the atoms, as in an electride, count as an atom's unless the density has a maximum there.", "The values leave out spin–orbit coupling.", "The remaining notes are on the crystal's structure and ground state.", "r²SCAN can give a metal moments that are too large, or that the real one lacks, and can choose the wrong order."], "caution": "The crystal's structure or ground state is in some doubt; see the notes after the results.", "structure": {"cell": {"a": 8.308, "b": 4.738, "c": 10.279, "beta": 107.79}, "sites": [["Sc", "2e", 0.0399, 0.25, 0.4123], ["Sc", "2e", 0.2633, 0.25, -0.0005], ["Sc", "2e", 0.3685, 0.25, 0.3332], ["Sc", "2e", 0.3987, 0.25, 0.6321], ["Sc", "2e", 0.6539, 0.25, 0.1846], ["Sc", "2e", 0.833, 0.25, 0.8293], ["Ir", "2e", 0.5459, 0.25, 0.9036], ["Ga", "2e", 0.1088, 0.25, 0.7118], ["Ga", "2e", 0.7208, 0.25, 0.5268], ["Ga", "2e", 0.9802, 0.25, 0.1207]], "relaxed_in": "r²SCAN", "starting_structure": "a calculated one from the Alexandria database"}, "values": {"mean_charges_e": {"Sc": 1.34, "Ir": -2.81, "Ga": -1.74}, "charges_of_unlike_sites_e": {"Sc1": 1.32, "Sc2": 1.5, "Sc3": 1.1, "Sc4": 1.27, "Sc5": 1.46, "Sc6": 1.37, "Ga1": -1.52, "Ga2": -2.17, "Ga3": -1.52}, "mean_basin_volumes_Å3": {"Sc": 12.6, "Ir": 32.6, "Ga": 28.1}}, "ground_state": {"method": "r²SCAN", "program": "our DFT code", "energy_above_hull_meV_per_atom": 76, "magnetic_order": "antiferromagnetic", "kind_of_order_is_decided_in_this_method": false}, "notes_on_the_results": {"notes": ["The remaining notes are on the crystal's structure and ground state.", "The magnetic order is undecided, since the lowest states are too close to rank with confidence."]}, "run_times": {"this_property": ["Our DFT code, r²SCAN single point with Bader charges (40 atoms, 120 k-points, spin-polarised): 5.5 min on 16 vCPUs (Intel Xeon)."]}}